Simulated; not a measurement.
{"material": "amorphous SiO₂/largely crystalline HfO₂ with an oxide layer of Nb, at 3.6×10¹⁴ cations/cm²", "family": "thinner and thicker dipole layers between amorphous silica and largely crystalline hafnia", "design": {"dopant": "Nb", "codopant": null, "share": 50, "cations": 4}, "added_cations_1e14_per_cm2": {"Nb": 3.63}, "method": "Learned potentials made this structure. NEP89 quenched the two films, and PET-MAD relaxed them, and then, with every mass set to 25 u, melted the middle of the stack at 5000 K, held it at 3200 K for 4.5 ps, cooled it to 1400 K in 9 ps and then to 100 K, and relaxed it. r²SCAN at 500 eV (PAW, Γ point, dipole correction) then relaxed it for up to 12 steps, towards 0.12 eV/Å. Atoms tagged 0 stayed where the potentials put them, and those tagged 2 moved as one body. The undoped stacks' and crystalline oxides' values were calculated beforehand in the DFT code, with the same PAW files. A threshold shift is the vacuum step of a blank, which is the same stack with a layer of HfO₂, less this stack's. The blank's layer has as many cations as this one. What HSE06 adds to the blank is taken from a blank with eight. No cell was tested for whether bonds still join the silica to the hafnia.", "check_against_measurements": "At this dose the method failed its check. With La, Al and Y, mean shifts from the blank were 0.165 V off, where predicting no shift gives 0.166, though the three came out in the measured order. From the stack with no layer, which wasn't the check's zero, they were 0.05 V off. The measured values were interpolated or scaled from other doses, and the other elements and quantities are unchecked at this one. No measured shift was compared for Nb.", "limits": "There is no silicon channel, gate metal or fixed charge, and the layer was put at the interface by hand. The potentials have no explicit long-range electrostatics. PET-MAD's energies favour large dipoles more than r²SCAN's do, so it probably exaggerates differences between layers. The slab's free faces can set its gap. The melt's height is fixed by an assumed volume for each oxide, which the added thickness mostly repeats.", "note": "This is one small glass. Its step scatters from glass to glass by 0.6 to 1.2 V, depending on the layer, so only the mean of many is a prediction. A state's shares are as the DFT code divides it among the atoms, and another division would give other shares.", "zero_of_the_shifts": "The blank only adds HfO₂ to HfO₂, which should shift nothing, yet its vacuum step lies 0.21 ± 0.05 V from that of the stack with no layer, for an unknown cause. So the zero of these shifts is unsure by about that much, and those from the blank were mostly more negative than the measured ones.", "threshold_shift_of_all_cells_V": {"mean": -0.245, "standard_error": 0.067, "cells": 128, "mean_from_the_stack_with_no_layer": -0.032}, "r2SCAN": {"vacuum_step_hafnia_less_silica_eV": -1.495, "slab_gap_eV": 3.611, "highest_filled_state_shares": {"Si": 0.0, "O": 0.95, "Hf": 0.04, "Nb": 0.0}, "lowest_empty_state_shares": {"Si": 0.0, "O": 0.33, "Hf": 0.04, "Nb": 0.63}, "threshold_shift_V": 0.138, "largest_force_left_eV_per_angstrom": 0.087, "dopants": {"Nb": {"effective_coordination_number": 4.89, "oxygen_bond_angstrom": 1.929, "share_of_its_oxygens_on_Si": 0.39, "share_of_its_oxygens_on_Hf": 0.5}}, "Si_O_Si_bridges": 42, "oxygens_on_one_Si": 12, "O_O_bonds": 0}, "structure_from_the_learned_potentials": {"cell_angstrom": [10.5, 10.5, 28.0], "elements": "Si Si O O O O Si Si O Si Si Si O O Si O O O O O Si Si Si O Si Si O O Si Si O Si O O O O O Si Si O O O O O O O O O O O Si O Si O O O Si O O O Si O O O O O O O O Si Si O O O O O O O O Hf Hf O Hf Hf O O Hf O O Hf Hf O O O Hf O O O O O O O Hf O O Hf Hf Hf Hf O O Hf Hf O O O Hf Hf O O O O O O Hf O O Hf Hf O O O O Hf O O Hf O O O Hf O Hf O Nb Nb O Nb O O O Nb O O O O O O", "tags": "01010001011101111101010101100000111011110001101110110101101000011001101012222211222222211221121212121111111222211221222111212212121221111122111111111111111111", "positions_angstrom": [[0.085, 1.847, 6.235], [0.965, 7.98, 9.214], [5.733, 1.923, 8.898], [2.652, 3.57, 12.406], [9.48, 2.924, 5.604], [9.494, 8.159, 6.175], [8.336, 3.964, 6.231], [1.054, 10.251, 13.805], [6.788, 7.422, 5.945], [3.899, 3.084, 11.492], [7.015, 1.737, 9.87], [3.689, 0.292, 12.45], [6.843, 3.628, 5.656], [4.708, 7.105, 12.49], [4.878, 8.197, 11.285], [5.214, 3.621, 12.379], [6.422, 8.543, 11.507], [0.216, 9.122, 12.99], [8.656, 5.58, 6.126], [6.104, 8.63, 14.367], [0.212, 9.227, 6.526], [9.676, 5.307, 13.414], [4.4, 2.756, 8.503], [8.53, 4.527, 12.514], [8.275, 7.118, 6.607], [8.77, 7.106, 9.653], [1.184, 8.266, 10.809], [4.267, 8.167, 5.164], [3.259, 9.254, 5.914], [3.869, 7.798, 8.282], [1.657, 8.867, 5.803], [5.261, 3.991, 5.917], [7.664, 1.21, 14.322], [8.102, 5.792, 10.333], [1.984, 7.38, 13.301], [4.216, 2.88, 5.292], [3.894, 9.429, 11.624], [8.874, 0.154, 14.051], [5.303, 7.27, 14.022], [3.824, 3.442, 9.889], [1.594, 2.156, 5.686], [10.28, 0.24, 6.039], [2.362, 7.375, 8.71], [4.672, 7.822, 9.712], [2.149, 0.474, 12.883], [8.092, 7.309, 8.227], [8.404, 1.462, 9.084], [4.042, 1.482, 11.428], [7.212, 3.161, 10.677], [3.715, 9.208, 7.484], [8.382, 4.287, 10.902], [8.671, 8.552, 10.433], [5.203, 6.975, 5.843], [6.221, 5.92, 14.309], [8.313, 3.641, 7.811], [8.367, 9.941, 12.67], [7.663, 9.519, 11.301], [0.012, 2.103, 7.837], [10.324, 6.83, 9.268], [4.516, 6.73, 7.283], [3.172, 1.799, 5.963], [5.078, 5.465, 5.217], [3.427, 1.845, 7.574], [10.226, 6.514, 12.414], [9.644, 3.628, 10.048], [3.462, 0.288, 5.407], [4.916, 3.97, 7.53], [5.652, 9.575, 19.093], [6.939, 0.375, 10.737], [9.313, 2.744, 8.705], [0.764, 7.776, 12.304], [0.502, 9.185, 8.145], [3.218, 0.711, 17.282], [4.311, 4.272, 21.023], [1.834, 2.517, 22.781], [4.643, 6.022, 22.835], [9.893, 2.514, 22.836], [1.834, 6.019, 22.782], [4.6, 0.416, 13.764], [6.902, 4.286, 18.646], [3.2, 9.519, 21.308], [7.083, 9.52, 22.78], [5.788, 7.768, 22.41], [0.537, 4.264, 22.411], [4.311, 0.77, 21.024], [1.783, 7.769, 20.822], [0.536, 7.765, 22.41], [3.894, 4.75, 14.39], [0.396, 2.518, 19.091], [0.539, 0.765, 22.411], [8.451, 9.518, 21.308], [8.124, 2.554, 19.189], [0.376, 6.021, 18.676], [9.563, 0.766, 21.023], [9.555, 2.517, 17.618], [7.033, 7.765, 20.823], [0.249, 0.866, 17.132], [1.834, 9.517, 22.781], [0.553, 7.604, 16.613], [7.085, 6.02, 22.782], [5.552, 5.959, 19.215], [8.507, 7.674, 17.293], [4.048, 2.6, 17.064], [1.755, 9.45, 15.041], [2.907, 2.533, 19.029], [1.476, 7.711, 18.662], [1.569, 4.263, 18.679], [3.2, 6.021, 21.308], [5.786, 0.768, 22.41], [4.642, 9.518, 22.835], [7.081, 2.517, 22.78], [1.624, 0.773, 18.657], [9.43, 9.62, 17.24], [9.894, 6.016, 22.833], [1.783, 4.268, 20.825], [3.005, 7.724, 17.25], [8.45, 2.515, 21.309], [8.451, 6.016, 21.308], [4.64, 2.521, 22.836], [5.717, 0.124, 16.781], [0.302, 4.077, 17.046], [8.259, 0.857, 17.296], [9.561, 4.264, 21.024], [5.661, 2.464, 18.359], [3.2, 2.52, 21.308], [7.033, 0.767, 20.824], [2.905, 9.501, 19.185], [5.786, 4.269, 22.412], [6.146, 0.05, 14.851], [7.031, 4.27, 20.825], [2.925, 6.054, 19.185], [1.783, 0.77, 20.823], [9.562, 7.767, 21.021], [7.049, 7.745, 18.732], [5.506, 7.684, 17.352], [8.307, 4.233, 17.195], [4.284, 9.423, 17.682], [10.36, 0.834, 14.062], [4.312, 7.77, 21.022], [9.893, 9.516, 22.835], [6.812, 0.767, 18.674], [8.08, 5.976, 19.164], [9.612, 5.913, 16.886], [5.593, 4.791, 17.021], [2.097, 7.497, 15.236], [5.524, 4.13, 14.174], [0.248, 4.093, 13.644], [2.031, 3.984, 14.23], [3.152, 4.442, 17.336], [0.426, 9.419, 18.695], [2.464, 2.691, 15.399], [4.408, 6.054, 17.762], [8.829, 9.617, 15.299], [9.306, 5.839, 14.891], [8.19, 9.512, 19.065], [1.702, 5.649, 15.238], [4.009, 7.301, 15.044], [5.36, 2.678, 15.376]]}, "structure_after_r2SCAN": {"cell_angstrom": [10.5, 10.5, 28.0], "elements": "Si Si O O O O Si Si O Si Si Si O O Si O O O O O Si Si Si O Si Si O O Si Si O Si O O O O O Si Si O O O O O O O O O O O Si O Si O O O Si O O O Si O O O O O O O O Si Si O O O O O O O O Hf Hf O Hf Hf O O Hf O O Hf Hf O O O Hf O O O O O O O Hf O O Hf Hf Hf Hf O O Hf Hf O O O Hf Hf O O O O O O Hf O O Hf Hf O O O O Hf O O Hf O O O Hf O Hf O Nb Nb O Nb O O O Nb O O O O O O", "tags": "01010001011101111101010101100000111011110001101110110101101000011001101012222211222222211221121212121111111222211221222111212212121221111122111111111111111111", "positions_angstrom": [[0.085, 1.847, 6.235], [0.939, 7.95, 9.172], [5.733, 1.923, 8.898], [2.544, 3.579, 12.25], [9.48, 2.924, 5.604], [9.494, 8.159, 6.175], [8.336, 3.964, 6.231], [0.942, 10.163, 13.706], [6.788, 7.422, 5.945], [3.844, 3.072, 11.427], [7.012, 1.642, 9.811], [3.594, 0.246, 12.318], [6.843, 3.628, 5.656], [4.579, 7.079, 12.421], [4.859, 8.164, 11.243], [5.13, 3.559, 12.359], [6.403, 8.472, 11.562], [0.063, 9.003, 12.976], [8.656, 5.58, 6.126], [5.847, 8.626, 14.336], [0.212, 9.227, 6.526], [9.526, 5.257, 13.289], [4.4, 2.756, 8.503], [8.354, 4.486, 12.455], [8.275, 7.118, 6.607], [8.77, 7.002, 9.624], [1.077, 8.278, 10.758], [4.267, 8.167, 5.164], [3.259, 9.254, 5.914], [3.869, 7.798, 8.282], [1.657, 8.867, 5.803], [5.261, 3.991, 5.917], [7.554, 1.321, 14.094], [8.052, 5.688, 10.236], [1.873, 7.285, 13.141], [4.216, 2.88, 5.292], [3.866, 9.406, 11.487], [8.738, 0.24, 13.835], [5.142, 7.222, 13.964], [3.821, 3.482, 9.85], [1.594, 2.156, 5.686], [10.28, 0.24, 6.039], [2.362, 7.375, 8.71], [4.716, 7.788, 9.673], [2.042, 0.33, 12.75], [8.092, 7.309, 8.227], [8.424, 1.437, 9.058], [3.888, 1.468, 11.319], [7.183, 3.025, 10.685], [3.715, 9.208, 7.484], [8.297, 4.201, 10.858], [8.65, 8.423, 10.43], [5.203, 6.975, 5.843], [6.076, 5.891, 14.215], [8.313, 3.641, 7.811], [8.372, 10.108, 12.396], [7.61, 9.441, 11.17], [0.012, 2.103, 7.837], [10.33, 6.759, 9.215], [4.516, 6.73, 7.283], [3.172, 1.799, 5.963], [5.078, 5.465, 5.217], [3.427, 1.845, 7.574], [10.079, 6.458, 12.286], [9.619, 3.585, 10.071], [3.462, 0.288, 5.407], [4.916, 3.97, 7.53], [5.303, 9.494, 18.834], [6.826, 0.188, 10.478], [9.313, 2.744, 8.705], [0.623, 7.713, 12.202], [0.502, 9.185, 8.145], [2.844, 0.575, 17.018], [3.951, 4.167, 20.706], [1.474, 2.411, 22.463], [4.284, 5.916, 22.517], [9.533, 2.409, 22.518], [1.475, 5.914, 22.464], [4.54, 0.399, 13.602], [6.553, 4.172, 18.311], [2.841, 9.413, 20.99], [6.723, 9.415, 22.462], [5.428, 7.662, 22.092], [0.177, 4.159, 22.093], [3.951, 0.664, 20.706], [1.423, 7.664, 20.505], [0.176, 7.66, 22.092], [3.754, 4.609, 14.314], [0.06, 2.411, 18.781], [0.179, 0.66, 22.093], [8.092, 9.412, 20.99], [7.795, 2.458, 18.875], [0.049, 5.912, 18.437], [9.203, 0.661, 20.705], [9.227, 2.428, 17.308], [6.674, 7.66, 20.505], [-0.113, 0.763, 16.838], [1.474, 9.412, 22.463], [0.287, 7.483, 16.365], [6.725, 5.915, 22.465], [5.219, 5.825, 18.874], [8.185, 7.633, 16.994], [3.735, 2.397, 16.767], [1.654, 9.367, 14.936], [2.56, 2.402, 18.739], [1.145, 7.61, 18.372], [1.274, 4.146, 18.371], [2.84, 5.916, 20.991], [5.426, 0.662, 22.093], [4.283, 9.413, 22.517], [6.721, 2.412, 22.462], [1.26, 0.657, 18.36], [9.07, 9.552, 16.976], [9.534, 5.91, 22.515], [1.423, 4.163, 20.507], [2.714, 7.61, 17.018], [8.09, 2.41, 20.991], [8.091, 5.911, 20.99], [4.281, 2.416, 22.518], [5.345, 0.127, 16.581], [-0.009, 3.99, 16.779], [7.874, 0.779, 16.975], [9.201, 4.158, 20.706], [5.32, 2.419, 18.126], [2.841, 2.415, 20.99], [6.673, 0.662, 20.506], [2.548, 9.381, 18.886], [5.426, 4.164, 22.094], [6.075, 0.088, 14.729], [6.671, 4.164, 20.507], [2.601, 5.94, 18.859], [1.424, 0.665, 20.505], [9.202, 7.662, 20.703], [6.719, 7.662, 18.422], [5.203, 7.623, 17.098], [7.972, 4.109, 16.868], [3.963, 9.328, 17.415], [10.273, 0.775, 13.96], [3.952, 7.665, 20.704], [9.533, 9.41, 22.517], [6.451, 0.699, 18.389], [7.781, 5.874, 18.79], [9.253, 5.815, 16.746], [5.363, 4.764, 16.629], [1.886, 7.382, 15.063], [5.424, 4.07, 14.165], [0.105, 4.042, 13.452], [1.884, 3.897, 14.042], [2.924, 4.278, 17.087], [0.067, 9.318, 18.402], [2.257, 2.517, 15.144], [4.093, 5.945, 17.406], [8.457, 9.642, 15.012], [9.113, 5.774, 14.743], [7.84, 9.447, 18.761], [1.528, 5.534, 15.064], [3.822, 7.099, 14.958], [5.213, 2.509, 15.254]]}, "run_times": ["melt and quench of 2 cells with the learned potential PET-MAD, 64 runs (158 atoms): 1,985 to 5,702 s each on 4 vCPUs (AMD EPYC, Intel Xeon).", "r²SCAN relaxation, 128 runs (158 atoms): 85 to 743 s each on 16 vCPUs (AMD EPYC, Intel Xeon).", "HSE06 single point, 4 runs (158 atoms): 402 to 542 s each on 16 vCPUs (AMD EPYC)."]}